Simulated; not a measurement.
{"formula": "LiCuRuF6", "space_group": "Pc", "property": "relaxed structure and formation energy", "method": {"name": "r²SCAN", "program": "dft", "known_error": "On oxides and halides in our tests, it missed measured formation enthalpies by 0.07 eV per atom and volumes by 1% on average. Its competing phases and elements may have used any of our builds. Put on one zero, their energies agreed within 0.13 meV per atom in nine of ten, but about one magnetic run in fifty ended in another state."}, "notes": ["A learned potential took the relaxation's first steps, and DFT finished it. No distortion of lower symmetry was looked for, except any that an order of spins or orbitals brings, so the crystal may be unstable against one.", "The hull is built from a list of measured and predicted phases of these elements, in the same method. Most of those were relaxed by a learned potential and then loosely by DFT, which in a few left the potential's cell as it was.", "In our tests the cohesive energies of 22 transition metals missed by 0.4 eV per atom on average, and a compound carries its elements' errors in proportion.", "A label such as F1 counts that element's sites, in the structure's order.", "The formation energy is relative to bcc Li, fcc Cu, hcp Ru and F₂ molecules.", "Our list of phases has no other structure of this formula, so none was compared.", "The calculation leaves out spin–orbit coupling, which is strong on Ru, and can change or remove the moments, and with them the order and any gap.", "r²SCAN can choose the wrong magnetic order, or give one to a crystal that really has none."], "caution": "Some of these results are doubtful; see the notes after them.", "values": {"formation_energy_eV_per_atom": -2.161, "energy_above_hull_meV_per_atom": 14, "cohesive_energy_eV_per_atom": 4.05, "band_gap_eV": 0.25, "gap_is_direct": false, "least_direct_gap_eV": 0.28, "density_g_per_cm3": 4.69, "volume_Å3_per_atom": 11.23, "magnetic_order": "ferromagnetic", "kind_of_order_is_decided_in_this_method": false, "net_moment_μB_per_formula_unit": 2.0, "dimensions_of_bonding": 3, "is_polar": true, "nearest_neighbours_Å": {"Ru–F": 1.94, "Li–F": 1.95, "Cu–F": 1.96}, "neighbours": {"Li": "6 F at 1.95 to 2.09 Å [LiF₆ octahedron, angles 78 to 101°]", "Cu": "6 F at 1.96 to 2.24 Å [CuF₆ octahedron, uneven bonds, angles 75 to 104°]", "Ru": "6 F at 1.94 to 2.04 Å [RuF₆ octahedron, angles 80 to 100°]", "F1, F2, F3, F4 and F6": "1 Cu at 1.96 to 2.18 Å, 1 Ru at 1.94 to 2.04 Å and 1 Li at 1.97 to 2.09 Å", "F5": "1 Li at 1.95 Å, 1 Ru at 1.95 Å and 1 Cu at 2.24 Å"}, "shortest_distances_of_other_pairs_Å": {"Li–Cu": 3.14, "Li–Ru": 3.15, "Cu–Ru": 3.18}, "lowest_mixture_of_other_formulas": [{"formula": "Li2RuF6", "space_group": "P4_2/mnm", "share_of_atoms": 0.5, "formation_energy_eV_per_atom": -2.573, "structure_is_from": "the Materials Project"}, {"formula": "CuF2", "space_group": "P2_1/c", "share_of_atoms": 0.25, "formation_energy_eV_per_atom": -1.833, "structure_is_from": "the Materials Project"}, {"formula": "CuRuF6", "space_group": "P-1", "share_of_atoms": 0.222, "formation_energy_eV_per_atom": -1.937, "structure_is_from": "OQMD"}, {"formula": "Ru", "share_of_atoms": 0.028}], "energy_above_that_mixture_meV_per_atom": 14}, "structure": {"cell": {"a": 4.644, "b": 4.602, "c": 10.365, "beta": 114.15}, "sites": [["Li", "2a", 0, 0.2353, 0], ["Cu", "2a", 0.3278, 0.2509, 0.3315], ["Ru", "2a", 0.6641, 0.2637, 0.6672], ["F", "2a", 0.0188, 0.4571, 0.833], ["F", "2a", 0.3181, 0.0658, 0.5015], ["F", "2a", 0.3501, 0.4482, 0.1684], ["F", "2a", 0.6332, 0.043, 0.8277], ["F", "2a", 0.7044, 0.48, 0.5139], ["F", "2a", 0.9627, 0.0202, 0.1573]], "relaxed_in": "r²SCAN", "before_relaxation": {"source": "a calculated one from the Alexandria database", "space_group": "P4_2nm", "cell": {"a": 4.732, "c": 9.571}, "sites": [["Li", "2a", 0, 0, 0], ["Cu", "2a", 0, 0, 0.3293], ["Ru", "2a", 0, 0, 0.6675], ["F", "4c", 0.1944, 0.1944, 0.8282], ["F", "4c", 0.1953, 0.1953, 0.5093], ["F", "4c", 0.2055, 0.2055, 0.1628]]}}, "notes_on_the_results": {"notes": ["The crystal's relaxation began in space group P4_2nm with 18 atoms in the primitive cell, and didn't keep that symmetry.", "Through its 6 F, Li shares edges with 1 Cu and 1 Ru, and corners with 4 Cu and 4 Ru. Through its 6 F, Cu shares edges with 1 Li and 1 Ru, and corners with 4 Li and 4 Ru. Through its 6 F, Ru shares edges with 1 Li and 1 Cu, and corners with 4 Li and 4 Cu.", "The magnetic order is undecided, since an order that lay near or below parallel spins in rougher runs has no final run on this structure.", "The band gap is indirect, from Γ to a point near k = (0.23, 0, −0.39). Both edges of the gap belong to the minority spin. The least direct gap within one spin lies at Γ. Here k is in the reciprocal axes of the conventional cell.", "Without a U, the gap in r²SCAN of a compound with moments on an open d shell can be several times too narrow."]}, "run_times": {"relaxation_and_ground_state": ["The learned potential PET-MAD, first guess at the structure, which DFT may not use (18 atoms): 6 s on 4 vCPUs (AMD EPYC).", "r²SCAN single point, 9 runs (18 atoms): from 10 s (128 k-points, light settings) to 43 s (128 k-points, spin-polarised, light settings) on 4 vCPUs (Intel Xeon), summing to 4.2 min.", "r²SCAN single point, 18 runs (spin-polarised): from 13 s (36 atoms, 75 k-points, light settings) to 80 s (36 atoms, 128 k-points) on 16 vCPUs, summing to 12 min.", "r²SCAN relaxation, 6 runs (spin-polarised): from 19 s (18 atoms, 192 k-points, 6 steps) to 2.3 min (36 atoms, 60 k-points, 12 steps) on 16 vCPUs, summing to 6.1 min.", "r²SCAN single point with band energies, 2 runs (18 atoms, 180 k-points, spin-polarised): 36 s (bands at 15 k-points) and 1.7 min (bands at 192 k-points) on 16 vCPUs (Intel Xeon).", "Together these used 5.6 vCPU-hours."]}}